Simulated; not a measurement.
{"formula": "FrPbBi", "space_group": "Imm2", "property": "electric field gradients and quadrupole couplings", "method": {"name": "r²SCAN+rVV10", "program": "dft", "known_error": "In our tests on 74 crystals, 83 quadrupole couplings of various elements lay typically 10% from the measured ones, and within 25% four times in five, though small ones can be far off."}, "notes": ["The gradients are for atoms at rest. Vzz is the tensor's principal value of largest size. A coupling is the size of eQVzz/h, for the isotope's tabulated quadrupole moment Q (Stone, IAEA, INDC(NDS)-0833, 2021, and for Bi arXiv:2503.19488). A site's number counts its element's sites in the structure's order. The gradients are calculated with harder PAW data than usual, which can change the gradients at elements other than Bi by about a tenth.", "Spin–orbit coupling is left out, which can move the gradients at and beside Pb and Bi. In our tests it moved some heavy elements' by next to nothing, and Bi's in Bi₂Se₃ by over half.", "The remaining notes are on the crystal's structure and ground state.", "Nearly all the compounds of Fr from which the hull is built are copies of like elements' compounds, so a missing competing phase is likelier than usual.", "The ground state's two gaps alone don't show whether spin–orbit coupling has inverted the bands.", "Without spin–orbit coupling, the gap in r²SCAN+rVV10 of a compound of Pb, Bi or Po can be far wider than the real one, as it is in PbTe and Bi₂Te₃."], "values": {"sites": {"Fr1": {"Vzz_1e21_V_per_m2": -1.0, "asymmetry": 0.57}, "Fr2": {"Vzz_1e21_V_per_m2": 0.72, "asymmetry": 0.19}, "Pb": {"Vzz_1e21_V_per_m2": -41.6, "asymmetry": 0.31}, "Bi": {"Vzz_1e21_V_per_m2": 58.2, "asymmetry": 0.5, "Vzz_axis": "towards a neighbouring Bi", "isotope": "209Bi", "quadrupole_coupling_size_MHz": 594, "highest_NQR_line_MHz": 96.9}}}, "structure": {"cell": {"a": 7.042, "b": 7.299, "c": 10.156}, "sites": [["Fr", "2a", 0, 0, 0], ["Fr", "2b", 0, 0.5, 0.2528], ["Pb", "4d", 0, 0.2143, 0.6051], ["Bi", "4c", 0.216, 0, 0.3874]], "relaxed_in": "r²SCAN+rVV10", "starting_structure": "a guess, made by putting other elements into another crystal's structure, with its cell estimated from like compounds, by learned potentials and a fit to DFT's volumes"}, "ground_state": {"method": "r²SCAN+rVV10", "program": "dft", "energy_above_hull_meV_per_atom": 0, "magnetic_order": "none"}, "notes_on_the_results": {"notes": ["By Löwdin's projections, Bi's p orbital along the axis of Vzz holds 0.94 electrons, and the two across it 1.26 each on average. These counts move charge from anions to cations, so they compare only between sites with like neighbours, and to about 0.03 electron. In our tests such counts followed large changes of a gradient, but not always those of about 10%."]}, "run_times": {"this_property": ["r²SCAN+rVV10 single point with electric field gradients (6 atoms, 144 k-points, 800 eV cutoff): 1.7 min on 4 vCPUs (Intel Xeon).", "r²SCAN+rVV10 single point (6 atoms, 144 k-points): 84 s on 4 vCPUs (Intel Xeon).", "Together these used 12 vCPU-minutes."]}}